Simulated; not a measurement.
{"formula": "Sr2AgBi", "space_group": "Fm-3m", "property": "refractive index and optical absorption", "method": {"name": "r²SCAN+rVV10 by independent particles, moved to HSE06's gap, without excitons, local fields, phonons or spin–orbit coupling", "program": "dft", "known_error": "In our test on PbTe, whose gap spin–orbit coupling nearly closes, this method falsely made it a solar cell of 28% efficiency."}, "notes": ["If p, d or f levels of Bi form a band edge, spin–orbit coupling mixes them, which can brighten a weak or forbidden transition, though not one that parity forbids.", "The onsets share the error of HSE06's gap. In our tests on 80 compounds of Cu or Ag, HSE06 missed the measured gap by 0.35 eV on average, and was usually too narrow."], "caution": "Some of these results are doubtful; see the notes after them.", "structure": {"cell": {"a": 7.978}, "sites": [["Sr", "8c", 0.25, 0.25, 0.25], ["Ag", "4a", 0, 0, 0], ["Bi", "4b", 0.5, 0.5, 0.5]], "relaxed_in": "r²SCAN+rVV10", "starting_structure": "a calculated one from the Alexandria database"}, "values": {"refractive_index_at_long_wavelengths": 6.86, "electronic_permittivity": 47.1, "refractive_index_at_589_nm": 3.49, "abbe_number": null, "onset_of_direct_absorption_at_1_per_μm_eV": 0.3, "onset_above_band_gap_eV": 0.24, "onset_of_direct_absorption_at_10_per_μm_eV": 0.5, "direct_absorption_at_589_nm_per_μm": 34, "efficiency_of_an_ideal_solar_cell_0.5_μm_thick_by_direct_absorption_percent": 0.1}, "ground_state": {"method": "r²SCAN+rVV10", "program": "dft", "energy_above_hull_meV_per_atom": 78, "magnetic_order": "none"}, "notes_on_the_results": {"notes": ["Spin–orbit coupling takes much of HSE06's gap, so this spectrum, which lacks it, may be far from the real one.", "Every transition is moved down by 0.14 eV, which makes the least direct gap 0.06 eV, as in HSE06. That is also its band gap.", "The transition across r²SCAN+rVV10's least direct gap, at L, is weak: its Kane energy 2|p|²/m is 0.15 eV, as a mean over polarisations. The first transition at that point whose mean Kane energy is 1 eV or more lies 0.30 eV higher.", "Up to 7 eV, the mean ε₂, smoothed by 0.1 eV, has peaks of 75 at 0.7 eV, 18 at 2.3 eV and 6.1 at 5.8 eV.", "Light of 589 nm lies above the direct gap, so the index there is the real part of a complex one, which we haven't tested and which can change fast with the wavelength. The index doesn't rise from 656 nm to 486, where it is 2.94 and 2.51, so it has no Abbe number.", "Sunlight (AM1.5G) offers 69.0 mA/cm² above the band gap of 0.06 eV, of which a film 500 nm thick on a mirror, with no reflection at its front, absorbs 68.6. With only the radiative loss of a perfect absorber with that gap, a film's efficiency would be 0.1%.", "Spin–orbit coupling, which is left out, leaves little or no band gap, and may move the onsets too. A solar cell's efficiency could be far from this one.", "The remaining notes are on the crystal's structure and ground state.", "In r²SCAN+rVV10, a gap as narrow as this crystal's is often half the real one, or less."]}, "run_times": {"this_property": ["HSE06 single point with band energies, 4 runs (4 atoms, 5×5×5 k-mesh): from 12 s (bands at 2 k-points) to 12 s (bands at 3 k-points) on 16 vCPUs (AMD EPYC), summing to 48 s.", "r²SCAN+rVV10 single point with independent-particle optics (4 atoms, 7×7×7 k-mesh, 60 bands, k·p interpolation between the k-points): 23 s on 4 vCPUs (AMD EPYC).", "r²SCAN+rVV10 single point with independent-particle optics (4 atoms, 7×7×7 k-mesh, 1 k-point for the optics, 17 empty bands): 12 s on 4 vCPUs (AMD EPYC).", "Together these used 15 vCPU-minutes."]}}